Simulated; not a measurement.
{"formula": "Sc2MgIn5", "space_group": "Pbam", "property": "optical response and colour of a metal", "method": {"name": "r²SCAN", "program": "dft", "known_error": "In our tests on 21 metals, its reflectance near 633 nm missed the measured one by 4 percentage points in the median, but by 19 to 28 in copper, TiN and AuAl₂, and in an earlier test by 38 in VN."}, "notes": ["The spectrum is that of independent particles, without local fields or spin–orbit coupling. The free electrons' damping isn't calculated, but taken as 0.1 eV. The transitions between bands are smeared by 0.1 eV, and their lifetimes, which would smooth peaks and dips, are left out.", "A reflectance is a flat surface's at normal incidence, and the colour is that of its mirror reflection in daylight. They and ε are means over polarisations. The film is free-standing and has that mean ε, and the sunlight is AM1.5G. The sphere is far smaller than the wavelength, and a value for a range is a mean over photon energy.", "The lowest plasmon is taken as the first energy at which ε₁ rises through zero with an ε₂ under 2, or under 5 if that zero is sharp. The strongest peak of energy loss can lie far higher. Over 8 eV ε₁ often grazes zero, so the plasmon can be many eV wide, and another zero could have counted. Its energy hasn't been tested against measurement."], "structure": {"cell": {"a": 6.289, "b": 12.583, "c": 4.477}, "sites": [["Sc", "4g", 0.2355, 0.3699, 0], ["Mg", "2b", 0, 0, 0.5], ["In", "2d", 0, 0.5, 0.5], ["In", "4g", 0.2344, 0.1188, 0], ["In", "4h", 0.0127, 0.7548, 0.5]], "relaxed_in": "r²SCAN", "starting_structure": "a guess, made by putting other elements into another crystal's structure, and relaxing or resizing it with learned potentials"}, "values": {"unscreened_plasma_energy_of_free_electrons_eV": 4.68, "least_unscreened_plasma_energy_over_polarisations_eV": 4.4, "polarisation_of_plasmon_and_onset": "none, as they are those of the mean ε", "lowest_plasmon_eV": 12.35, "interband_onset_eV": null, "reflectance_percent": {"450 nm": 59, "550 nm": 67, "633 nm": 71, "650 nm": 70}, "permittivity_at_633_nm": {"ε1": -15, "ε2": 34}, "interband_ε2": {"0.5 eV": 29, "0.75 eV": 23, "1 eV": 27, "1.25 eV": 42, "1.5 eV": 46, "2 eV": 31, "3 eV": 14, "5 eV": 7.1}, "plasmonic_quality_−ε1/ε2_at_633_nm": 0.46, "colour_CIELAB": {"L*": 86, "a*": 1, "b*": 7, "C*": 7}, "sunlight_absorbed_by_an_opaque_piece_percent": 36, "daylight_through_a_10_nm_film_percent": 17, "width_of_hyperbolic_range_eV": 0.0, "absorption_of_a_small_sphere_in_water_um2_per_um3": {"400 to 700 nm": 14, "700 to 1350 nm": 3.1}, "mean_interband_ε2_from_800_to_2500_nm": 33}, "ground_state": {"method": "r²SCAN", "program": "dft", "energy_above_hull_meV_per_atom": 0, "magnetic_order": "none"}, "notes_on_the_results": {"notes": ["The free electrons' plasma energy is 4.68 eV (4.8 along a, 4.4 along b and 4.8 along c). The mean ε₁ first rises through zero at 0.84 eV, but with an ε₂ of 27 that is too damped to count as a plasmon. The lowest zero that is sharp, or has little loss, is the plasmon at 12.35 eV.", "Up to 8 eV, the mean ε₂ of the transitions between bands has a local peak of 46 at 1.5 eV. It is already over 1 at 0.3 eV, the lowest energy that is looked at, so no onset is given. A clear window, in which it stays under 1 just above the plasmon, is looked for only where the plasmon lies under 5 eV.", "At 633 nm, depending on the polarisation, it reflects 69% along a, 72% along b and 71% along c, a contrast of 2 points by the unrounded values.", "The absorption of a small sphere of it in water has no strong, clear peak between 0.5 and 5 eV, but rises to 53 μm² per μm³ by 5 eV. The sphere's plasmon needs ε₁ near −3.5 and a small ε₂.", "From 1.52 eV to 1.70 eV, ε₁ is negative for one polarisation and positive for another. But to count as hyperbolic it has to be larger in size than ε₂ in both, and no such range is 0.05 eV wide. Within that stretch it comes nearest at 1.63 eV, where ε is −3.9 + 43i along a, −2.0 + 48i along b and 4.7 + 47i along c."]}, "run_times": {"this_property": ["r²SCAN single point with independent-particle optics (16 atoms, 180 k-points, 90-point k-mesh for the optics, 220 bands, k·p interpolation between the k-points): 71 s on 16 vCPUs (AMD EPYC)."]}}